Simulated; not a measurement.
{"formula": "MoRh2", "space_group": "Pnma", "property": "electric field gradients and quadrupole couplings", "method": {"name": "r²SCAN", "program": "dft", "known_error": "In our tests on 74 crystals, 83 quadrupole couplings of various elements lay typically 10% from the measured ones, and within 25% four times in five, though small ones can be far off."}, "notes": ["The gradients are for atoms at rest. Vzz is the tensor's principal value of largest size. A coupling is the size of eQVzz/h, for the isotope's tabulated quadrupole moment Q (Stone, IAEA, INDC(NDS)-0833, 2021). A site's number counts its element's sites in the structure's order."], "caution": "Some of these results are doubtful; see the notes after them.", "structure": {"cell": {"a": 4.754, "b": 4.339, "c": 8.261}, "sites": [["Mo", "4c", 0.1698, 0.25, 0.1557], ["Rh", "4c", 0.1589, 0.25, 0.8293], ["Rh", "4c", 0.1661, 0.25, 0.4929]], "relaxed_in": "r²SCAN", "starting_structure": "a calculated one from the Alexandria database"}, "values": {"sites": {"Mo": {"Vzz_1e21_V_per_m2": 1.2, "asymmetry": 0.94, "Vzz_axis": "along its bonds to Mo and Rh", "isotope": "95Mo", "quadrupole_coupling_size_MHz": 0.637, "highest_NQR_line_MHz": 0.17}, "Rh1": {"Vzz_1e21_V_per_m2": 1.06, "asymmetry": 0.27}, "Rh2": {"Vzz_1e21_V_per_m2": 2.59, "asymmetry": 0.26}}}, "ground_state": {"method": "r²SCAN", "program": "dft", "energy_above_hull_meV_per_atom": 0, "magnetic_order": "none"}, "notes_on_the_results": {"notes": ["By Löwdin's projections, Mo's d orbitals hold 5.16 electrons, and dxy + dx²−y² − (dxz + dyz)/2 − dz² is −0.01, with z along the axis of Vzz. These counts move charge from anions to cations, so they compare only between sites with like neighbours, and to about 0.03 electron. A positive imbalance makes Vzz more positive, but uneven p orbitals, which aren't counted, often outweigh it.", "At Rh1 and Rh2, a coarser mesh of k-points may change the gradient by up to a quarter, or by 0.04 × 10²¹ V/m² where it is small.", "Where the asymmetry is near 1, Vzz's sign and axis say little."]}, "run_times": {"this_property": ["r²SCAN single point with electric field gradients, 2 runs (12 atoms): 9 s (540 k-points) and 14 s (1,100 k-points) on 16 vCPUs (AMD EPYC).", "r²SCAN single point (12 atoms, 540 k-points): 15 s on 16 vCPUs (AMD EPYC).", "Together these used 10 vCPU-minutes."]}}